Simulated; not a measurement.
{"formula": "C17H10N2O4", "space_group": "P-1", "property": "electric field gradients and quadrupole couplings", "method": {"name": "r²SCAN+rVV10", "program": "dft", "known_error": "In our tests on 74 crystals, 83 quadrupole couplings of various elements lay typically 10% from the measured ones, and within 25% four times in five, though small ones can be far off."}, "notes": ["The gradients are for atoms at rest. Vzz is the tensor's principal value of largest size. A coupling is the size of eQVzz/h, for the isotope's tabulated quadrupole moment Q (Stone, IAEA, INDC(NDS)-0833, 2021). A site's number counts its element's sites in the structure's order.", "Our tests had no ²H, and no ¹⁴N in a molecule. Where water or a CH₃, NH₃ or NH₄ group turns, a measured coupling is an average, and can be far smaller.", "The remaining notes are on the crystal's structure and ground state.", "In a crystal of molecules, the gap in r²SCAN+rVV10 was typically 35 to 45% narrower than by G₀W₀ in our tests."], "caution": "Some of these results are doubtful; see the notes after them.", "values": {"sites": {"C1": {"Vzz_1e21_V_per_m2": 2.34, "asymmetry": 0.64}, "C2": {"Vzz_1e21_V_per_m2": 2.42, "asymmetry": 0.63}, "C3": {"Vzz_1e21_V_per_m2": 3.46, "asymmetry": 0.1}, "C4": {"Vzz_1e21_V_per_m2": 3.39, "asymmetry": 0.13}, "C5": {"Vzz_1e21_V_per_m2": 3.45, "asymmetry": 0.1}, "C6": {"Vzz_1e21_V_per_m2": 3.47, "asymmetry": 0.68}, "C7": {"Vzz_1e21_V_per_m2": 3.23, "asymmetry": 0.06}, "C8": {"Vzz_1e21_V_per_m2": 3.43, "asymmetry": 0.76}, "C9": {"Vzz_1e21_V_per_m2": 3.36, "asymmetry": 0.03}, "C10": {"Vzz_1e21_V_per_m2": 3.37, "asymmetry": 0.03}, "C11": {"Vzz_1e21_V_per_m2": 2.43, "asymmetry": 0.57}, "C12": {"Vzz_1e21_V_per_m2": 3.29, "asymmetry": 0.03}, "C13": {"Vzz_1e21_V_per_m2": 3.43, "asymmetry": 0.74}, "C14": {"Vzz_1e21_V_per_m2": 3.65, "asymmetry": 0.18}, "C15": {"Vzz_1e21_V_per_m2": 2.37, "asymmetry": 0.64}, "C16": {"Vzz_1e21_V_per_m2": 3.48, "asymmetry": 0.73}, "C17": {"Vzz_1e21_V_per_m2": -3.98, "asymmetry": 0.85}, "H1": {"Vzz_1e21_V_per_m2": 2.88, "asymmetry": 0.06, "isotope": "2H", "quadrupole_coupling_size_MHz": 0.199, "highest_NQR_line_MHz": 0.152}, "H2": {"Vzz_1e21_V_per_m2": 2.86, "asymmetry": 0.05, "isotope": "2H", "quadrupole_coupling_size_MHz": 0.197, "highest_NQR_line_MHz": 0.151}, "H3": {"Vzz_1e21_V_per_m2": 2.88, "asymmetry": 0.05, "isotope": "2H", "quadrupole_coupling_size_MHz": 0.199, "highest_NQR_line_MHz": 0.152}, "H4": {"Vzz_1e21_V_per_m2": 2.84, "asymmetry": 0.04, "isotope": "2H", "quadrupole_coupling_size_MHz": 0.196, "highest_NQR_line_MHz": 0.149}, "H5": {"Vzz_1e21_V_per_m2": 2.83, "asymmetry": 0.05, "isotope": "2H", "quadrupole_coupling_size_MHz": 0.195, "highest_NQR_line_MHz": 0.149}, "H6": {"Vzz_1e21_V_per_m2": 2.81, "asymmetry": 0.06, "isotope": "2H", "quadrupole_coupling_size_MHz": 0.194, "highest_NQR_line_MHz": 0.148}, "H7": {"Vzz_1e21_V_per_m2": 2.8, "asymmetry": 0.03, "isotope": "2H", "quadrupole_coupling_size_MHz": 0.193, "highest_NQR_line_MHz": 0.147}, "H8": {"Vzz_1e21_V_per_m2": 2.89, "asymmetry": 0.05, "isotope": "2H", "quadrupole_coupling_size_MHz": 0.199, "highest_NQR_line_MHz": 0.152}, "H9": {"Vzz_1e21_V_per_m2": 2.57, "asymmetry": 0.06, "isotope": "2H", "quadrupole_coupling_size_MHz": 0.177, "highest_NQR_line_MHz": 0.135}, "H10": {"Vzz_1e21_V_per_m2": 2.65, "asymmetry": 0.07, "isotope": "2H", "quadrupole_coupling_size_MHz": 0.183, "highest_NQR_line_MHz": 0.141}, "O1": {"Vzz_1e21_V_per_m2": -15.9, "asymmetry": 0.05, "isotope": "17O", "quadrupole_coupling_size_MHz": 9.82, "highest_NQR_line_MHz": 2.94}, "O2": {"Vzz_1e21_V_per_m2": -16.0, "asymmetry": 0.14, "isotope": "17O", "quadrupole_coupling_size_MHz": 9.92, "highest_NQR_line_MHz": 2.97}, "O3": {"Vzz_1e21_V_per_m2": -15.7, "asymmetry": 0.12, "isotope": "17O", "quadrupole_coupling_size_MHz": 9.7, "highest_NQR_line_MHz": 2.9}, "O4": {"Vzz_1e21_V_per_m2": -15.7, "asymmetry": 0.06, "isotope": "17O", "quadrupole_coupling_size_MHz": 9.69, "highest_NQR_line_MHz": 2.9}, "N1": {"Vzz_1e21_V_per_m2": -7.3, "asymmetry": 0.22, "Vzz_axis": "at 86° to its shortest bond (to C)", "isotope": "14N", "quadrupole_coupling_size_MHz": 3.61, "highest_NQR_line_MHz": 2.9}, "N2": {"Vzz_1e21_V_per_m2": -7.18, "asymmetry": 0.21, "Vzz_axis": "at 88° to its shortest bond (to C)", "isotope": "14N", "quadrupole_coupling_size_MHz": 3.55, "highest_NQR_line_MHz": 2.85}}}, "structure": {"cell": {"a": 7.449, "b": 9.189, "c": 10.185, "alpha": 104.75, "beta": 98.6, "gamma": 93.92}, "sites": [["C", "2i", 0.0124, 0.4233, 0.2176], ["C", "2i", 0.0499, 0.336, 0.0933], ["C", "2i", 0.0765, 0.6966, 0.0268], ["C", "2i", 0.1526, 0.5177, 0.7739], ["C", "2i", 0.1364, 0.8315, 0.5903], ["C", "2i", 0.1691, 0.4273, 0.3272], ["C", "2i", 0.1614, 0.8561, 0.4642], ["C", "2i", 0.2339, 0.2861, 0.1193], ["C", "2i", 0.1991, 0.942, 0.7142], ["C", "2i", 0.2444, 0.6387, 0.0193], ["C", "2i", 0.2514, 0.9936, 0.4672], ["C", "2i", 0.2813, 0.5502, 0.8951], ["C", "2i", 0.2969, 0.0541, 0.3534], ["C", "2i", 0.2926, 0.0801, 0.7165], ["C", "2i", 0.3175, 0.1026, 0.5911], ["C", "2i", 0.4114, 0.2343, 0.56], ["C", "2i", 0.4514, 0.2975, 0.3371], ["H", "2i", 0.0491, 0.7686, 0.122], ["H", "2i", 0.0705, 0.7229, 0.5902], ["H", "2i", 0.1134, 0.7698, 0.3682], ["H", "2i", 0.183, 0.4533, 0.6765], ["H", "2i", 0.1776, 0.9205, 0.811], ["H", "2i", 0.3477, 0.6646, 0.1116], ["H", "2i", 0.3428, 0.1641, 0.8134], ["H", "2i", 0.4129, 0.5075, 0.891], ["H", "2i", 0.4644, 0.6044, 0.5917], ["H", "2i", 0.5278, 0.2382, 0.2605], ["O", "2i", 0.1894, 0.4853, 0.4504], ["O", "2i", 0.2597, -0.0014, 0.2302], ["O", "2i", 0.3213, 0.215, 0.0394], ["O", "2i", 0.4893, 0.3505, 0.6396], ["N", "2i", 0.294, 0.3419, 0.2622], ["N", "2i", 0.3944, 0.1973, 0.4162]], "relaxed_in": "r²SCAN+rVV10", "starting_structure": "a measured one from the Crystallography Open Database"}, "ground_state": {"method": "r²SCAN+rVV10", "program": "dft", "energy_above_hull_meV_per_atom": 226, "magnetic_order": "none"}, "notes_on_the_results": {"notes": ["By Löwdin's projections, N1's p orbital along the axis of Vzz holds 1.56 electrons, and the two across it 1.19 each on average; N2's p orbital along the axis of Vzz holds 1.56 electrons, and the two across it 1.19 each on average. These counts move charge from anions to cations, so they compare only between sites with like neighbours, and to about 0.03 electron. In our tests such counts followed large changes of a gradient, but not always those of about 10%.", "Where the asymmetry is near 1, Vzz's sign and axis say little.", "The remaining notes are on the crystal's structure and ground state.", "Its volume ends 7% smaller than in the measured structure from which it began. The calculation leaves out thermal and zero-point expansion."]}, "run_times": {"this_property": ["r²SCAN+rVV10 single point with electric field gradients (66 atoms, 60 k-points): 26 s on 16 vCPUs (AMD EPYC).", "r²SCAN+rVV10 single point (66 atoms, 60 k-points): 41 s on 16 vCPUs (AMD EPYC).", "Together these used 18 vCPU-minutes."]}}